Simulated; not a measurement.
{"formula": "Ba3IrIn3", "space_group": "C2/m", "property": "Mössbauer parameters", "of": {"nucleus": "193Ir"}, "method": {"name": "r²SCAN", "program": "dft", "known_error": "These runs use's own PAW data, which differ from the ground state's."}, "notes": ["Spin–orbit coupling is left out, which can move the gradients at and beside Ir and In. In our tests it moved some heavy elements' by next to nothing, and Bi's in Bi₂Se₃ by over half."], "values": {"sites": {"Ir": {"isomer_shift_mm_per_s": 0.81, "quadrupole_splitting_mm_per_s": -3.11, "Vzz_1e21_V_per_m2": -20.1, "asymmetry": 0.07, "Vzz_axis": "towards a neighbouring In"}}}, "structure": {"cell": {"a": 13.361, "b": 4.362, "c": 17.381, "beta": 107.43}, "sites": [["Ba", "4i", 0.0214, 0, 0.3946], ["Ba", "4i", 0.1175, 0, 0.9187], ["Ba", "4i", 0.2436, 0, 0.251], ["Ir", "4i", 0.3003, 0, 0.622], ["In", "4i", 0.3076, 0, 0.4606], ["In", "4i", 0.401, 0, 0.9204], ["In", "4i", 0.4682, 0, 0.762]], "relaxed_in": "r²SCAN", "starting_structure": "a calculated one from the Alexandria database"}, "ground_state": {"method": "r²SCAN", "program": "dft", "energy_above_hull_meV_per_atom": 72, "magnetic_order": "none"}, "notes_on_the_results": {"notes": ["The parameters are for atoms at rest. Velocities are for the γ ray of 73 keV. The splitting has the sign of eQVzz, for the ground level's tabulated quadrupole moment Q of +751 mb (Stone, IAEA, INDC(NDS)-0833, 2021).", "By Löwdin's projections in the DFT code, Ir's d orbitals hold 8.26 electrons, and dxy + dx²−y² − (dxz + dyz)/2 − dz² is +0.14, with z along the axis of Vzz. These counts move charge from anions to cations, so they compare only between sites with like neighbours, and to about 0.03 electron. A positive imbalance makes Vzz more positive, but uneven p orbitals, which aren't counted, often outweigh it.", "The isomer shift is against Ir metal, from the density at the nucleus by a straight line that is fitted to the measured shifts of 7 sites. So few sites make the known error itself unsure, and five of them are complex ions, which we calculated in salts of our own choice."]}, "run_times": {"this_property": ["r²SCAN single point with electric field gradients (14 atoms, 441 k-points): 42 s on 16 vCPUs (Intel Xeon).", "r²SCAN single point with electric field gradients on a coarser k-mesh as a check (14 atoms, 216 k-points): 68 s on 4 vCPUs (Intel Xeon).", "r²SCAN single point (14 atoms, 216 k-points): 31 s on 16 vCPUs (AMD EPYC).", "Together these used 24 vCPU-minutes."]}}